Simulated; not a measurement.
{"formula": "Mg(SH)Cl", "space_group": "P6_3mc", "property": "one free layer's structure and bands, and the energy to peel it off the crystal", "method": {"name": "r²SCAN+rVV10", "program": "dft", "known_error": "In our tests its exfoliation energies lay within the wide scatter of measurements for three crystals and 35% under the one measurement for a fourth, the gaps of 11 monolayers were on average a fifth narrower than tunnelling spectra give on a substrate (which itself narrows them), and the ionisation energies of three dichalcogenides were within 0.15 eV of the usual values on a substrate, so that with the narrow gaps their affinities came out 0.4 to 0.6 eV too large, while wide-gap BN's ionisation energy was 1.5 eV too small."}, "notes": ["A layer's two faces differ, and the crystal's layers all point one way, so the free layer's energy includes that of the field across it, which the crystal lacks.", "The layer is polar, so its ionisation energies and affinities are for its lower face and then its upper one, by the heights in its structure.", "The layer's values leave out spin–orbit coupling.", "The shortest contact between the crystal's layers is H–Cl.", "The layer was relaxed with about 14 Å of vacuum between its images, keeping its symmetry, and wasn't tested for distortions or unstable vibrations. Its cell is converged to about 0.3% by its stress, with any steps made between relaxations in fixed cells.", "The space group and the ground state are the bulk crystal's, as are the sizes of the errors in the later notes, though their warnings about the method hold for the layer too.", "The remaining notes are on the crystal's structure and ground state.", "The gap in r²SCAN+rVV10 is typically 20 to 30% too narrow, by our tests."], "caution": "Some of these results are doubtful; see the notes after them.", "structure": {"free_layer": {"layer_group_in_its_standard_setting": "p3m1", "cell": {"a": 3.802, "b": 3.802, "gamma": 120.0}, "columns": ["element", "x", "y", "height_Å"], "atoms": [["Mg", 0.6667, 0.3333, -0.629], ["H", 0.0, 0.0, 1.969], ["S", 0.0, 0.0, 0.632], ["Cl", 0.3333, 0.6667, -1.969]], "relaxed_in": "r²SCAN+rVV10"}, "bulk_crystal": {"cell": {"a": 3.81, "c": 11.8}, "sites": [["Mg", "2b", "1/3", "2/3", 0], ["H", "2a", 0, 0, 0.2132], ["S", "2a", 0, 0, 0.0996], ["Cl", "2b", "1/3", "2/3", 0.378]], "relaxed_in": "r²SCAN+rVV10", "starting_structure": "a calculated one, made by putting other elements into a structure from the Materials Project or the Crystallography Open Database and relaxing it with the learned potential PET-OMat"}}, "values": {"exfoliation_energy_meV_per_Å2": 19.3, "exfoliation_energy_meV_per_atom": 61, "layer_band_gap_eV": 4.32, "layer_gap_is_direct": true, "layer_valence_top_at": "Γ", "layer_conduction_bottom_at": "Γ", "layer_ionisation_energy_eV": [7.38, 5.05], "layer_electron_affinity_eV": [3.06, 0.73], "layer_step_in_vacuum_level_eV": 2.33, "layer_magnetic_order": "none", "layer_thickness_between_outermost_nuclei_Å": 3.94, "layer_strain_when_freed_percent": -0.2, "layer_spacing_in_the_crystal_Å": 5.9, "shortest_contact_between_layers_Å": 2.94}, "ground_state": {"method": "r²SCAN+rVV10", "program": "dft", "energy_above_hull_meV_per_atom": 46, "magnetic_order": "none"}, "notes_on_the_results": {"notes": ["Where the edges lie is less sure than the gap, since other valleys may come close.", "The layer's gap in HSE06 isn't given, since that is set up only for a layer with a gap of its own whose two faces' vacuum levels differ by under 0.5 eV.", "The remaining notes are on the crystal's structure and ground state.", "The crystal lies 46 meV per atom above another structure of this formula, one from our own calculations in space group Pmn2_1."]}, "run_times": {"this_property": ["r²SCAN+rVV10 single point, 6 runs: from 5 s (4 atoms, 36 k-points, cell with vacuum) to 15 s (8 atoms, 108 k-points) on 4 vCPUs (Intel Xeon), summing to 52 s.", "r²SCAN+rVV10 relaxation in a fixed cell, 4 runs: from 8 s (4 atoms, 36 k-points, cell with vacuum, 4 steps) to 13 s (8 atoms, 108 k-points, 3 steps) on 4 vCPUs (Intel Xeon), summing to 40 s.", "r²SCAN+rVV10 single point with band energies, 2 runs (4 atoms, 36 k-points, cell with vacuum): 8 s (bands at 6 k-points) and 13 s (bands at 38 k-points) on 4 vCPUs (Intel Xeon).", "Together these used 7.5 vCPU-minutes."]}}